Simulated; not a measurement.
{"material": "amorphous SiO₂/largely crystalline HfO₂ with an oxide layer of 50% Na and 50% Ti", "family": "dipole layers between amorphous silica and largely crystalline hafnia", "design": {"dopant": "Ti", "codopant": "Na", "share": 50}, "added_cations_1e14_per_cm2": {"Na": 3.63, "Ti": 3.63}, "method": "Learned potentials made this structure. NEP89 quenched the two films, and PET-MAD relaxed them, and then, with every mass set to 25 u, melted the middle of the stack at 5000 K, held it at 3200 K for 4.5 ps, cooled it to 1400 K in 9 ps and then to 100 K, and relaxed it. r²SCAN at 500 eV (PAW, Γ point, dipole correction) then relaxed it for up to 12 steps, towards 0.12 eV/Å. Atoms tagged 0 stayed where the potentials put them, and those tagged 2 moved as one body. The undoped stacks' and crystalline oxides' values were calculated beforehand in the DFT code, with the same PAW files. A threshold shift is the vacuum step of a blank, which is the same stack with a layer of HfO₂, less this stack's.", "check_against_measurements": "This method missed its check: for six elements, differences between mean shifts were 0.32 V off, where 0.25 was allowed and predicting no change gives 0.44. That supports a large change's direction, and not its size. The other quantities are unchecked. No measured shift was compared for Na. Measured with Ti alone, in other stacks: about +0.25 V for 1 nm of its oxide (Maeng et al., Applied Physics Letters 96, 082905, 2010).", "limits": "There is no silicon channel, gate metal or fixed charge, and the layer was put at the interface by hand. The potentials have no explicit long-range electrostatics. PET-MAD's energies favour large dipoles more than r²SCAN's do, so it probably exaggerates differences between layers. The slab's free faces can set its gap. The melt's height is fixed by an assumed volume for each oxide, which the added thickness mostly repeats.", "note": "This is one small glass. Its step scatters from glass to glass by 0.6 to 1.2 V, depending on the layer, so only the mean of many is a prediction. A state's shares are as the DFT code divides it among the atoms, and another division would give other shares.", "zero_of_the_shifts": "The blank only adds HfO₂ to HfO₂, which should shift nothing, yet its vacuum step lies 0.26 ± 0.05 V from that of the stack with no layer, for an unknown cause. So the zero of these shifts is unsure by about that much, and those from the blank were mostly more negative than the measured ones.", "threshold_shift_of_all_cells_V": {"mean": -0.97, "standard_error": 0.075, "cells": 127, "mean_from_the_stack_with_no_layer": -0.704}, "r2SCAN": {"vacuum_step_hafnia_less_silica_eV": -0.328, "slab_gap_eV": 3.493, "highest_filled_state_shares": {"O": 0.95, "Si": 0.0, "Hf": 0.05, "Na": 0.0, "Ti": 0.0}, "lowest_empty_state_shares": {"O": 0.2, "Si": 0.01, "Hf": 0.02, "Na": 0.0, "Ti": 0.76}, "threshold_shift_V": -1.317, "largest_force_left_eV_per_angstrom": 0.034, "dopants": {"Na": {"effective_coordination_number": 4.71, "oxygen_bond_angstrom": 2.398, "share_of_its_oxygens_on_Si": 0.36, "share_of_its_oxygens_on_Hf": 0.64}, "Ti": {"effective_coordination_number": 4.31, "oxygen_bond_angstrom": 1.858, "share_of_its_oxygens_on_Si": 0.39, "share_of_its_oxygens_on_Hf": 0.61}}, "Si_O_Si_bridges": 43, "oxygens_on_one_Si": 10, "O_O_bonds": 0}, "structure_from_the_learned_potentials": {"cell_angstrom": [10.5, 10.5, 28.0], "elements": "O Si Si O O Si Si O O Si O O Si O O O O O Si O O O O O O O O O Si O O Si O O O Si Si O O O Si O O O Si O O Si O O Si Si Si O Si O O O O Si O O Si Si Si O Si Si O O O O O O Hf O Hf Hf O O O O Hf Hf O Hf O O O O O O Hf Hf O O Hf Hf O O Hf O O Hf Hf O O O O Hf Hf O O Hf O O Hf O O O O O Hf O O Hf O Hf O Hf O O O O Hf O O O Hf O O O O Hf O O O Na O O Ti O O O Ti O O Ti Na Ti Na Na", "tags": "011101000001011010001111010101010000000011110111101000111001010111011001112211222121221112221211221122122221111211211122121212111222221211221121111111111111111111", "positions_angstrom": [[0.079, 10.281, 7.483], [8.134, 3.02, 11.568], [6.505, 5.563, 12.805], [0.849, 3.435, 9.606], [1.404, 2.57, 7.279], [6.704, 3.244, 8.905], [5.028, 10.358, 6.847], [2.867, 2.865, 5.169], [10.083, 4.404, 7.502], [9.795, 4.608, 5.891], [2.537, 8.238, 8.251], [7.894, 2.944, 9.957], [1.362, 2.436, 5.657], [1.721, 9.548, 10.369], [5.542, 2.198, 9.361], [9.0, 10.304, 5.324], [1.28, 6.976, 10.411], [5.268, 10.115, 8.426], [1.043, 3.939, 8.079], [8.203, 4.44, 5.54], [9.006, 9.05, 9.06], [5.487, 6.054, 11.628], [1.492, 3.374, 17.859], [3.702, 0.707, 10.364], [4.459, 1.349, 6.543], [1.404, 1.501, 11.334], [0.972, 0.906, 5.267], [6.168, 0.099, 10.931], [0.024, 10.211, 5.845], [2.582, 5.661, 12.994], [4.045, 9.175, 6.314], [6.722, 0.361, 12.469], [6.815, 3.069, 7.323], [0.403, 8.743, 5.324], [2.076, 5.134, 7.684], [9.358, 0.05, 8.535], [3.682, 5.298, 7.906], [0.218, 3.483, 5.13], [10.279, 6.094, 5.441], [7.656, 1.917, 5.204], [7.274, 6.353, 8.893], [2.76, 10.232, 12.736], [7.457, 4.339, 12.211], [5.629, 0.636, 13.625], [0.621, 7.326, 6.064], [4.025, 5.495, 9.477], [7.609, 1.726, 12.352], [5.19, 0.637, 9.755], [7.953, 7.028, 7.536], [2.228, 7.192, 5.854], [2.437, 0.214, 11.244], [4.264, 2.882, 6.015], [7.805, 0.562, 6.069], [8.265, 0.832, 7.614], [0.213, 2.211, 10.483], [5.525, 5.094, 13.986], [6.645, 4.882, 8.974], [6.435, 10.212, 6.065], [4.238, 3.925, 7.272], [4.826, 6.664, 10.31], [4.31, 6.599, 7.152], [3.762, 7.853, 10.568], [3.308, 7.849, 6.862], [1.714, 0.488, 16.068], [2.293, 8.117, 9.859], [9.887, 1.046, 9.696], [7.058, 3.302, 5.752], [9.272, 7.548, 8.42], [6.088, 7.284, 9.467], [5.545, 3.432, 5.135], [0.199, 7.421, 7.649], [9.779, 2.916, 11.634], [9.884, 7.432, 19.207], [1.37, 1.965, 15.607], [4.249, 3.791, 21.344], [0.367, 3.794, 22.818], [5.632, 9.219, 18.798], [9.317, 5.532, 14.764], [5.664, 5.546, 20.861], [3.135, 5.54, 21.056], [2.809, 0.289, 22.866], [3.169, 10.494, 15.46], [6.913, 2.04, 22.444], [8.764, 7.259, 17.547], [8.386, 5.541, 21.056], [6.914, 9.039, 22.444], [10.107, 5.86, 12.846], [8.054, 4.181, 15.417], [9.186, 1.958, 17.268], [8.058, 7.289, 22.868], [5.618, 3.794, 22.816], [5.662, 2.043, 20.859], [8.472, 3.993, 17.423], [1.664, 9.038, 22.446], [6.857, 0.528, 18.676], [4.423, 3.763, 19.205], [1.664, 5.54, 22.446], [4.25, 7.291, 21.345], [4.706, 9.024, 17.044], [7.53, 6.718, 13.286], [1.663, 2.04, 22.444], [0.368, 0.293, 22.817], [6.621, 3.498, 17.991], [9.501, 3.791, 21.344], [9.5, 7.292, 21.344], [0.367, 7.295, 22.82], [0.413, 2.044, 20.86], [0.424, 4.317, 14.91], [9.757, 0.26, 19.231], [5.206, 10.381, 15.469], [5.604, 5.341, 18.61], [3.136, 9.04, 21.056], [9.788, 9.088, 17.223], [3.675, 5.587, 14.65], [8.059, 0.289, 22.867], [9.584, 3.685, 19.178], [8.36, 0.033, 17.438], [5.234, 1.478, 16.661], [2.808, 7.287, 22.869], [3.135, 2.042, 21.055], [7.523, 5.796, 18.229], [8.385, 9.041, 21.056], [3.489, 7.358, 17.093], [2.81, 3.79, 22.87], [2.359, 5.68, 16.377], [9.499, 0.291, 21.343], [8.573, 7.384, 15.472], [5.368, 1.972, 18.598], [4.35, 0.291, 19.249], [4.249, 0.291, 21.343], [5.617, 0.295, 22.817], [0.415, 5.545, 20.862], [8.386, 2.042, 21.054], [5.617, 7.294, 22.819], [0.578, 9.094, 18.756], [0.414, 9.044, 20.86], [3.31, 3.709, 15.059], [5.7, 8.456, 14.599], [6.914, 5.54, 22.446], [5.664, 9.044, 20.861], [4.691, 7.274, 19.084], [2.012, 7.858, 18.275], [8.06, 3.79, 22.868], [0.234, 2.093, 18.671], [0.866, 9.885, 15.164], [7.667, 9.574, 12.856], [9.753, 5.564, 16.885], [8.734, 7.891, 11.603], [1.12, 8.096, 13.081], [4.865, 5.864, 16.828], [7.389, 8.48, 14.398], [8.746, 6.583, 9.692], [1.411, 0.349, 17.69], [7.384, 8.637, 18.089], [1.751, 3.845, 16.062], [3.132, 7.733, 15.051], [7.385, 10.08, 15.712], [2.175, 9.114, 14.151], [0.99, 5.573, 18.687], [1.158, 6.492, 12.264], [0.92, 2.575, 13.473], [5.849, 3.192, 15.209]]}, "structure_after_r2SCAN": {"cell_angstrom": [10.5, 10.5, 28.0], "elements": "O Si Si O O Si Si O O Si O O Si O O O O O Si O O O O O O O O O Si O O Si O O O Si Si O O O Si O O O Si O O Si O O Si Si Si O Si O O O O Si O O Si Si Si O Si Si O O O O O O Hf O Hf Hf O O O O Hf Hf O Hf O O O O O O Hf Hf O O Hf Hf O O Hf O O Hf Hf O O O O Hf Hf O O Hf O O Hf O O O O O Hf O O Hf O Hf O Hf O O O O Hf O O O Hf O O O O Hf O O O Na O O Ti O O O Ti O O Ti Na Ti Na Na", "tags": "011101000001011010001111010101010000000011110111101000111001010111011001112211222121221112221211221122122221111211211122121212111222221211221121111111111111111111", "positions_angstrom": [[0.079, 10.281, 7.483], [8.173, 2.999, 11.509], [6.565, 5.556, 12.715], [0.873, 3.435, 9.602], [1.404, 2.57, 7.279], [6.714, 3.251, 8.902], [5.028, 10.358, 6.847], [2.867, 2.865, 5.169], [10.083, 4.404, 7.502], [9.795, 4.608, 5.891], [2.537, 8.238, 8.251], [7.936, 2.917, 9.897], [1.362, 2.436, 5.657], [1.716, 9.554, 10.324], [5.543, 2.218, 9.35], [9.0, 10.304, 5.324], [1.28, 6.962, 10.332], [5.268, 10.115, 8.426], [1.043, 3.939, 8.079], [8.203, 4.44, 5.54], [9.006, 9.052, 9.049], [5.544, 6.085, 11.566], [1.52, 3.361, 17.708], [3.723, 0.711, 10.334], [4.459, 1.349, 6.543], [1.43, 1.486, 11.302], [0.972, 0.906, 5.267], [6.236, 0.09, 10.832], [0.024, 10.211, 5.845], [2.68, 5.673, 12.884], [4.045, 9.175, 6.314], [6.784, 0.331, 12.363], [6.815, 3.069, 7.323], [0.403, 8.743, 5.324], [2.076, 5.134, 7.684], [9.358, 0.05, 8.535], [3.682, 5.298, 7.906], [0.218, 3.483, 5.13], [10.279, 6.094, 5.441], [7.656, 1.917, 5.204], [7.273, 6.366, 8.878], [2.81, 10.185, 12.662], [7.474, 4.316, 12.107], [5.644, 0.602, 13.463], [0.621, 7.326, 6.064], [4.028, 5.495, 9.471], [7.662, 1.702, 12.288], [5.208, 0.651, 9.728], [7.967, 7.027, 7.519], [2.228, 7.192, 5.854], [2.46, 0.203, 11.196], [4.264, 2.882, 6.015], [7.805, 0.562, 6.069], [8.265, 0.832, 7.614], [0.24, 2.2, 10.462], [5.592, 5.074, 13.889], [6.661, 4.886, 8.969], [6.435, 10.212, 6.065], [4.238, 3.925, 7.272], [4.835, 6.682, 10.276], [4.31, 6.599, 7.152], [3.761, 7.858, 10.562], [3.308, 7.849, 6.862], [1.72, 0.499, 15.897], [2.298, 8.118, 9.848], [9.903, 1.044, 9.684], [7.058, 3.302, 5.752], [9.271, 7.548, 8.418], [6.062, 7.3, 9.384], [5.545, 3.432, 5.135], [0.199, 7.421, 7.649], [9.812, 2.915, 11.6], [9.907, 7.433, 19.011], [1.402, 1.977, 15.433], [4.269, 3.795, 21.142], [0.387, 3.798, 22.616], [5.669, 9.237, 18.616], [9.364, 5.524, 14.613], [5.684, 5.55, 20.659], [3.155, 5.545, 20.854], [2.829, 0.294, 22.664], [3.171, 10.467, 15.333], [6.932, 2.044, 22.242], [8.781, 7.257, 17.373], [8.406, 5.546, 20.854], [6.933, 9.044, 22.242], [10.157, 5.807, 12.68], [8.116, 4.158, 15.219], [9.203, 1.954, 17.07], [8.078, 7.294, 22.666], [5.638, 3.798, 22.614], [5.682, 2.048, 20.656], [8.484, 3.986, 17.24], [1.684, 9.043, 22.243], [6.873, 0.534, 18.483], [4.441, 3.762, 18.998], [1.683, 5.544, 22.244], [4.27, 7.296, 21.143], [4.758, 9.005, 16.86], [7.623, 6.681, 13.172], [1.683, 2.044, 22.242], [0.388, 0.298, 22.615], [6.618, 3.496, 17.754], [9.521, 3.795, 21.142], [9.52, 7.297, 21.142], [0.387, 7.3, 22.618], [0.433, 2.049, 20.658], [0.5, 4.351, 14.748], [9.756, 0.263, 19.032], [5.208, 10.345, 15.299], [5.625, 5.331, 18.411], [3.156, 9.044, 20.854], [9.806, 9.089, 17.029], [3.762, 5.582, 14.568], [8.079, 0.294, 22.664], [9.591, 3.681, 18.977], [8.383, 0.035, 17.257], [5.262, 1.448, 16.463], [2.828, 7.292, 22.666], [3.155, 2.047, 20.853], [7.538, 5.786, 18.035], [8.405, 9.046, 20.854], [3.522, 7.371, 16.971], [2.829, 3.794, 22.667], [2.394, 5.676, 16.276], [9.519, 0.296, 21.141], [8.633, 7.389, 15.31], [5.378, 1.975, 18.398], [4.366, 0.296, 19.042], [4.268, 0.296, 21.141], [5.637, 0.299, 22.615], [0.434, 5.55, 20.659], [8.406, 2.046, 20.852], [5.637, 7.298, 22.617], [0.582, 9.103, 18.57], [0.434, 9.048, 20.658], [3.375, 3.712, 14.942], [5.736, 8.409, 14.416], [6.934, 5.544, 22.243], [5.684, 9.048, 20.659], [4.704, 7.27, 18.883], [2.033, 7.889, 18.11], [8.079, 3.794, 22.666], [0.243, 2.092, 18.488], [0.863, 9.903, 14.998], [7.739, 9.555, 12.727], [9.778, 5.552, 16.714], [9.001, 7.839, 11.646], [1.089, 8.072, 12.953], [4.897, 5.874, 16.623], [7.433, 8.476, 14.27], [8.737, 6.593, 9.686], [1.415, 0.359, 17.513], [7.417, 8.644, 17.917], [1.8, 3.859, 15.927], [3.148, 7.724, 14.921], [7.39, 10.061, 15.54], [2.169, 9.068, 14.036], [1.01, 5.576, 18.488], [1.223, 6.447, 12.174], [0.983, 2.626, 13.355], [5.918, 3.137, 15.02]]}, "run_times": ["melt and quench of 2 cells with the learned potential PET-MAD, 64 runs (162 atoms): 1,758 to 5,861 s each on 4 vCPUs (AMD EPYC, Intel Xeon).", "r²SCAN relaxation, 127 runs (162 atoms): 90 to 885 s each on 16 vCPUs (AMD EPYC, Intel Xeon).", "HSE06 single point, 4 runs (162 atoms): 445 to 780 s each on 16 vCPUs (AMD EPYC, Intel Xeon)."]}